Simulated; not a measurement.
{"material": "A free film of monoclinic (P2₁/c) HfO2 with (011) faces, 8 layers of cations thick, at its crystal's own lattice, with 5 × (H2O taken up) on each face of the cell", "series": ["A free film of monoclinic (P2₁/c) HfO2 with (011) faces, 8 layers of cations thick, at its crystal's own lattice, with both faces ended alike. What changes is the ending.", "A free film of monoclinic (P2₁/c) HfO2 with (011) faces, 8 layers of cations thick, at its crystal's own lattice, with n × (H2O taken up) on each face of the cell. What changes is the number n.", "A free film of a compound in the phase monoclinic (P2₁/c) with (011) faces, 8 layers of cations thick, at its crystal's own lattice, with 5 × (H2O taken up) on each face of the cell. What changes is the compound.", "A free film of HfO2 with faces that come from the fluorite cube's {110}, 8 layers of cations thick, at its crystal's own lattice, with 5 × (H2O taken up) on each face of the cell. What changes is the phase and its face."], "method": "Plane-wave PAW DFT in VASP 6.6.1, with static nuclei and a 600 eV cutoff, on a neutral periodic film of Hf16O42H20 with 14 Å of vacuum and a dipole correction. It was cut from the crystal's r²SCAN+rVV10 structure (indexed on a cell of 5.087, 5.183 and 5.249 Å at 90.0°, 99.3° and 90.0°), with a face of 5.087 × 7.377 Å at 83.4°. Energies are on a 3×1 k-mesh that is shifted off Γ. Levels are on a 2×2 one with Γ, which can miss a band's edge, and so are HSE06's energies, as differences from r²SCAN+rVV10's. One-shot HSE06 is HSE06's energy and levels on r²SCAN+rVV10's orbitals, without self-consistency. There is no vibrational energy, substrate or electrode. The learned potential PET-MAD, with an electrostatic term of ours, relaxed 2018 arrangements of a face on 3 cuts of the crystal, with the inside held, and then 80 whole films. It also relaxed 8 starts made from the forms that like films take at another thickness or strain, in a smaller cell or in a like compound. With steps from PET-MAD, r²SCAN+rVV10 relaxed 6 structures, and this is the lowest that keeps the phase. The others ended +0.06, +0.11, +0.14, +0.24 and +0.34 eV from it. No larger cell was searched, and no other phase unless this film or a like one fell into it. Every atom was free, with no symmetry. The other functionals' values are single points on that structure and on its crystal's. By our own marks, a film keeps its phase if at most a twentieth of its middle layers' bonds break, as few are new, and as vectors they lie within 0.42 Å of the crystal's on average. A bond that moves by over 1.2 Å counts as broken.", "known_errors": ["r²SCAN+rVV10's adsorption energies of water, with no vibrations, against 10 heats measured on oxides' powders: 39% off on average (our mark is 25%), and 10 are too large in size; the changes between them are 59% off (mark 50%), and 26 of 33 go the right way. This missed our marks.", "r²SCAN+rVV10's adsorption energies of water and ammonia, with no vibrations, against 6 from thermal desorption off single faces of TiO2 and MgO: 24% off on average (our mark is 25%), and 5 are too large in size; the changes between them are 40% off (mark 50%), and 6 of 6 go the right way. This met our marks.", "r²SCAN+rVV10's surface energies with water, against 7 measured on powders: 62% off on average (our mark is 25%), and 0 are too large in size; the changes between them are 92% off (mark 50%), and 13 of 17 go the right way. This missed our marks.", "The crystals' ionisation energies in HSE06, one-shot or self-consistent, against 9 from photoemission on oxides and GaN: 7% off on average (our mark is 10%), and 3 are too large in size; the changes between them are 71% off (mark 50%), and 24 of 27 go the right way. This missed our marks.", "A search with twice the effort, from another seed, found a lower form, by over 0.02 J/m², in 3 of 34 films with an ending or moved ions that keep their phase. The largest gain was 0.09 J/m², or 8% of their mean surface energy.", "The records give the forms so found, but a film with no such start may have missed as much.", "With hydrogen on the faces, the levels depend on which of several nearly tied arrangements is lowest. In 33 of our first 94 watered films with several forms, those within 0.1 eV of each other differed by over 0.5 eV in the vacuum's step, and by up to 1.9 eV, or 30% of an ionisation energy.", "In PBEsol, Quantum ESPRESSO's energies for each area differ from VASP's by 1.1% on average, in 82 of our bare films.", "On average over the 348 of our bare HfO2 films that had both, one-shot HSE06 differs from self-consistent HSE06 by 0.3% in the energy for each area, +0.05 eV (+0.6%) in the ionisation energy and +0.13 eV (+2.5%) in the gap.", "Another code, our DFT code, with its own PAW files, puts the polar, antipolar and tetragonal crystals' r²SCAN+rVV10 energies over the monoclinic's within 2.1 meV per cation of VASP's, and within 3.5%."], "doubts": ["Some of these results are doubtful; see the notes after them."], "thickness_at_the_crystal's_density_nm": 1.47, "r²SCAN+rVV10_phase": "Of the 78 bonds that its middle has as cut, it has broken 0, and it has made 0 new. As vectors they lie 0.08 Å from the crystal's. The coordination there is 6.7. So it keeps its phase.", "energies": {"about": "The film's energy over that of its crystal and the gases, for the area of its two faces, so it's their mean. The cell takes up 10 H2O, as free molecules at 0 K.", "surface_energy_J_per_m2": {"r²SCAN+rVV10": -0.845, "r²SCAN": -0.805, "PBEsol": -0.901, "LDA": -1.452, "one-shot HSE06": -0.604}, "the_compound's_usual_phase": "monoclinic (P2₁/c)", "the_film's_energy_over_that_phase's_crystal_and_the_gases_meV_per_cation": {"r²SCAN+rVV10": -245.7, "r²SCAN": -234.1, "PBEsol": -262.0, "LDA": -422.2, "one-shot HSE06": -175.7}, "coverage": "13.41 × (H2O taken up) per nm²", "energy_of_the_change_from_the_bare_film_eV": {"for": "each (H2O taken up)", "r²SCAN+rVV10": -1.316, "r²SCAN": -1.19, "PBEsol": -1.18, "LDA": -1.528, "one-shot HSE06": -1.032, "methods_agree_on_the_sign": "yes"}}, "r²SCAN+rVV10_stress": {"about": "The film's stress beyond its crystal's, as the mean of its two faces. It's positive where a face would shrink, and x is along the cell's first axis.", "surface_stress_N_per_m": {"xx": -0.52, "yy": 0.08, "xy": -0.1}}, "levels_eV": {"the_top's_vacuum_over_the_bottom's": {"r²SCAN+rVV10": -0.02, "r²SCAN": -0.02, "PBEsol": -0.02, "LDA": -0.02}, "about_the_edges": "Against the vacuum beside each face. The film's own edges are its last filled and first empty levels, wherever in the film they lie. The crystal's edges are those of the bulk, placed by the mean potential at the middle layers' cations, so they leave out surface states and confinement.", "the_film's_own_edges": {"r²SCAN+rVV10": {"top": {"ionisation_energy": 5.79, "electron_affinity": 1.13}, "bottom": {"ionisation_energy": 5.82, "electron_affinity": 1.16}, "gap": 4.66}, "one-shot HSE06": {"top": {"ionisation_energy": 6.53, "electron_affinity": 0.72}, "bottom": {"ionisation_energy": 6.55, "electron_affinity": 0.74}, "gap": 5.81}}, "the_crystal's_edges": {"r²SCAN+rVV10": {"top": {"ionisation_energy": 5.77, "electron_affinity": 1.21}, "bottom": {"ionisation_energy": 5.79, "electron_affinity": 1.24}, "gap": 4.56}, "one-shot HSE06": {"top": {"ionisation_energy": 6.5, "electron_affinity": 0.75}, "bottom": {"ionisation_energy": 6.53, "electron_affinity": 0.77}, "gap": 5.75}}, "change_in_the_crystal's_ionisation_energy_from_the_bare_film_as_the_faces'_mean": {"r²SCAN+rVV10": -0.58, "one-shot HSE06": -0.59, "methods_agree_on_the_sign": "yes"}}, "r²SCAN+rVV10_structure": {"about": "Coordinations are Hoppe's effective ones, with their weighted bond lengths. An anion's charge is Bader's, with its hydrogens'. A face's anions are those down to 1.2 Å under its outer layer of cations.", "space_group_within_0.05_A": "P-1", "its_cut_leaves_two_like_faces": true, "the_crystal": {"coordination": 6.8, "bond_A": 2.125, "bader_charge_e": 2.65, "anions": ["4 O on 3 cations at 2.08 Å, -1.30 e", "4 O on 4 cations at 2.19 Å, -1.35 e"]}, "layers_of_cations_from_the_top": {"coordination": [6.7, 6.6, 6.7, 6.7, 6.7, 6.7, 6.6, 6.7], "bond_A": [2.123, 2.119, 2.124, 2.121, 2.121, 2.124, 2.119, 2.123], "bader_charge_e": [2.68, 2.65, 2.65, 2.65, 2.65, 2.65, 2.65, 2.68]}, "spacings_between_them_A": [1.562, 2.125, 1.55, 2.131, 1.55, 2.125, 1.562], "their_changes_from_the_crystal's_percent": [2.5, -0.7, 1.7, -0.4, 1.7, -0.7, 2.5], "each_face's_anions_and_any_foreign_ones_inside": {"top": ["3 O on 3 cations at 2.08 Å, -1.30 e", "2 OH on 1 cation at 2.09 Å, -0.68 e", "1 OH on 2 cations at 2.10 Å, -0.67 e", "1 OH on 3 cations at 2.27 Å, -0.69 e", "2 OH2 on 0 cations, -0.02 e", "1 OH2 on 1 cation at 2.29 Å, -0.00 e"], "bottom": ["3 O on 3 cations at 2.08 Å, -1.30 e", "2 OH on 1 cation at 2.09 Å, -0.68 e", "1 OH on 2 cations at 2.10 Å, -0.67 e", "1 OH on 3 cations at 2.26 Å, -0.69 e", "2 OH2 on 0 cations, -0.02 e", "1 OH2 on 1 cation at 2.29 Å, -0.00 e"]}, "cell_A": [[5.087, 0.0, 0.0], [0.849, 7.328, 0.0], [0.0, 0.0, 35.6]], "fractional_positions": {"H": "0.5425 0.1396 0.8036; 0.1592 0.3917 0.7752; 0.5287 0.2330 0.7641; 0.8998 0.4225 0.7510; 0.3731 0.9927 0.7488; 0.8761 0.7279 0.7445; 0.5168 0.4724 0.7405; 0.0492 0.8773 0.7305; 0.1588 0.4985 0.7130; 0.0115 0.1016 0.7031; 0.9047 0.4014 0.2967; 0.7568 0.0047 0.2869; 0.8663 0.6259 0.2694; 0.3983 0.0304 0.2593; 0.0399 0.7751 0.2553; 0.5420 0.5106 0.2511; 0.0148 0.0809 0.2488; 0.3851 0.2705 0.2358; 0.7552 0.1123 0.2247; 0.3694 0.3650 0.1964", "O": "0.4222 0.1757 0.7834; 0.0540 0.4830 0.7601; 0.8578 0.8479 0.7330; 0.6334 0.3682 0.7319; 0.3215 0.9387 0.7253; 0.2307 0.4946 0.6875; 0.8712 0.1128 0.6843; 0.7386 0.6309 0.6748; 0.4116 0.1478 0.6580; 0.2649 0.8322 0.6533; 0.9049 0.3512 0.6300; 0.8082 0.8841 0.6261; 0.4179 0.4776 0.6220; 0.3257 0.0060 0.5845; 0.9423 0.6162 0.5808; 0.8476 0.1367 0.5753; 0.4820 0.6599 0.5540; 0.3493 0.3369 0.5496; 0.9907 0.8601 0.5272; 0.8863 0.3829 0.5229; 0.5137 0.9908 0.5181; 0.4023 0.5122 0.4818; 0.0297 0.1201 0.4770; 0.9253 0.6430 0.4727; 0.5667 0.1661 0.4502; 0.4341 0.8431 0.4459; 0.0684 0.3663 0.4246; 0.9739 0.8868 0.4190; 0.5903 0.4971 0.4154; 0.4981 0.0255 0.3779; 0.1079 0.6190 0.3738; 0.0111 0.1519 0.3699; 0.6512 0.6710 0.3465; 0.5046 0.3552 0.3418; 0.1774 0.8722 0.3251; 0.0450 0.3902 0.3155; 0.6853 0.0086 0.3124; 0.5940 0.5647 0.2745; 0.2817 0.1346 0.2680; 0.0579 0.6552 0.2669; 0.8604 0.0207 0.2396; 0.4905 0.3285 0.2165", "Hf": "0.5884 0.8993 0.6816; 0.6025 0.3706 0.6723; 0.0605 0.6215 0.6382; 0.0885 0.0785 0.6280; 0.6683 0.4135 0.5780; 0.6836 0.8730 0.5688; 0.1538 0.1247 0.5338; 0.1610 0.5833 0.5259; 0.7550 0.9198 0.4740; 0.7622 0.3784 0.4661; 0.2324 0.6301 0.4311; 0.2477 0.0896 0.4219; 0.8275 0.4246 0.3719; 0.8556 0.8817 0.3617; 0.3135 0.1325 0.3276; 0.3276 0.6039 0.3182"}}, "notes_on_the_results": {"doubts": ["Some of its molecules are on no cation, and can turn at little cost, so its levels and the vacuum's step are those of just one of many nearly tied arrangements."]}, "run_times": ["a crystal's r²SCAN+rVV10 relaxation in VASP, with steps from PET-MAD (12 atoms): 473 s on 16 vCPUs (AMD EPYC).", "a search of the faces with the learned potential PET-MAD, 8 runs (48 to 78 atoms): 98 to 1,382 s each on 16 vCPUs (AMD EPYC, Intel Xeon).", "a film's r²SCAN+rVV10 relaxation in VASP, with steps from PET-MAD (48 atoms): 456 s on 16 vCPUs (AMD EPYC).", "a film's r²SCAN+rVV10 relaxation in VASP, with steps from PET-MAD, 6 runs (78 atoms): 519 to 1,385 s each on 32 vCPUs (AMD EPYC, Intel Xeon).", "relaxations with the learned potential PET-MAD, 7 runs (48 to 78 atoms): 20 to 111 s each on 8 vCPUs (AMD EPYC, Intel Xeon).", "a film's single points in VASP, in r²SCAN+rVV10, r²SCAN, PBEsol and the LDA, with Bader's charges by critic2 (78 atoms): 714 s on 32 vCPUs (Intel Xeon).", "a film's one-shot HSE06 single point in VASP, after one in r²SCAN+rVV10, 2 runs (48 to 78 atoms): 457 to 1,015 s each on 16 vCPUs (Intel Xeon).", "a crystal's single points in VASP, in r²SCAN+rVV10, r²SCAN, PBEsol and the LDA, with Bader's charges by critic2 (12 atoms): 224 s on 8 vCPUs (AMD EPYC).", "a crystal's one-shot HSE06 single point in VASP, after one in r²SCAN+rVV10, 2 runs (12 atoms): 135 to 172 s each on 8 vCPUs (AMD EPYC).", "a crystal's single points in VASP, in r²SCAN+rVV10, r²SCAN, PBEsol and the LDA, with Bader's charges by critic2 (12 atoms): 176 s on 16 vCPUs (AMD EPYC).", "a film's single points in VASP, in r²SCAN+rVV10, r²SCAN, PBEsol and the LDA, with Bader's charges by critic2 (48 atoms): 907 s on 16 vCPUs (AMD EPYC).", "a film's HSE06 single point in VASP, after one in r²SCAN+rVV10 (48 atoms): 3,229 s on 32 vCPUs (AMD EPYC).", "a crystal's HSE06 single point in VASP, after one in r²SCAN+rVV10 (12 atoms): 598 s on 32 vCPUs (AMD EPYC).", "a molecule's r²SCAN+rVV10 relaxation in VASP, and its single points in the other functionals (3 atoms): 457 s on 16 vCPUs (AMD EPYC)."]}